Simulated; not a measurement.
{"formula": "C16H12N2S2", "space_group": "P2_1/m", "property": "band gap under pressure", "method": {"name": "r²SCAN+rVV10, from cells of slightly less and more volume with the shape and atoms relaxed, at 0 K", "program": "dft", "known_error": "In our tests of r²SCAN on nine mostly stiff crystals without moments, the gap's dE/d ln V was on average 1.0 eV from the measured one and its dE/dP 7 meV per GPa, though a soft crystal's error per GPa can be many times that."}, "notes": ["Its molecules, chains or layers are only weakly bound to one another, so the modulus, and any slope per GPa, is rough."], "caution": "Some of these results are doubtful; see the notes after them.", "structure": {"cell": {"a": 5.174, "b": 18.167, "c": 7.015, "beta": 110.22}, "sites": [["C", "2e", -0.003, 0.25, 0.2292], ["C", "2e", 0.8648, 0.25, 0.372], ["C", "4f", 0.0115, 0.1183, 0.215], ["C", "4f", 0.0721, 0.1856, 0.1485], ["C", "4f", 0.1201, 0.6172, 0.6386], ["C", "4f", 0.1938, 0.6805, 0.5613], ["C", "4f", 0.2059, 0.2113, 0.0085], ["C", "4f", 0.3345, 0.1758, 0.8879], ["C", "4f", 0.4668, 0.5625, 0.2819], ["H", "4f", 0.0597, 0.0666, 0.1577], ["H", "4f", 0.1621, 0.5641, 0.5847], ["H", "4f", 0.2954, 0.6786, 0.4493], ["H", "4f", 0.2617, 0.5865, 0.2193], ["H", "4f", 0.4251, 0.0848, 0.5673], ["H", "4f", 0.4514, 0.5028, 0.2877], ["N", "4f", 0.4558, 0.2133, 0.7781], ["S", "4f", 0.34, 0.0796, 0.8824]], "relaxed_in": "r²SCAN+rVV10", "starting_structure": "a measured one from the Crystallography Open Database"}, "values": {"gap_slope_with_pressure_meV_per_GPa": -53.8, "gap_slope_with_log_volume_eV": 0.75, "least_direct_gap_slope_with_log_volume_eV": 0.75, "hydrostatic_bulk_modulus_GPa": 13.8}, "ground_state": {"method": "r²SCAN+rVV10", "program": "dft", "energy_above_hull_meV_per_atom": 219, "band_gap_eV": 1.85, "magnetic_order": "none"}, "notes_on_the_results": {"notes": ["With 2% less and more volume (steps of 0.02 in ln V), and the shape and atoms relaxed, the pressure changes by +0.30 and −0.25 GPa, which is a bulk modulus of 13.8 GPa. Each 1% of volume changes a by 0.32%, b by 0.28% and c by 0.28%, and the angles too.", "The r²SCAN+rVV10 gap changes by −15 meV when squeezed and by +14 meV when stretched, so dE/d ln V is 0.75 eV and dE/dP is −53.8 meV per GPa.", "The gap stays direct, so the least direct gap has nearly the same slope.", "A slope of under 1 eV in the volume is within the method's error, so even its sign is unsure.", "The remaining notes are on the crystal's structure and ground state.", "In our tests on crystals of molecules, so narrow a gap in r²SCAN+rVV10 was typically 25 to 40% narrower than HSE06's, which may itself be too narrow."]}, "run_times": {"this_property": ["r²SCAN+rVV10 relaxation in a fixed cell, 9 runs (64 atoms, 84 k-points): from 33 s (1 step) to 3.4 min (9 steps) on 16 vCPUs (Intel Xeon), summing to 15 min.", "r²SCAN+rVV10 single point with band energies, 3 runs (64 atoms, 20 k-points): from 17 s (bands at 33 k-points) to 43 s (bands at 47 k-points) on 16 vCPUs (Intel Xeon), summing to 87 s.", "Together these used 4.3 vCPU-hours."]}}